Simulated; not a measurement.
{"formula": "C7H4N2O2Se", "space_group": "P2_1", "property": "spin–orbit splittings at the band edges", "method": {"name": "r²SCAN with spin–orbit coupling", "program": "dft", "known_error": "In our tests on 11 semiconductors with no atom heavier than tellurium, r²SCAN's split-off energies were typically 5% under the measured ones (in Carrier and Wei, arXiv:cond-mat/0403409), while its gaps are usually too narrow, and its spin splittings have had only one test against measurement (Sakano et al., arXiv:1205.3005)."}, "notes": ["The bands, and so the gap, were made self-consistent with spin–orbit coupling, with no atom moved.", "The remaining notes are on the crystal's structure and ground state.", "In a crystal of molecules, the gap in r²SCAN+rVV10 was typically 35 to 45% narrower than by G₀W₀ in our tests."], "values": {"r²SCAN_gap_without_the_coupling_eV": 2.24, "r²SCAN_gap_with_the_coupling_eV": 2.24, "valence_top_at": "Γ", "conduction_bottom_at": "Γ", "valence_spin_splitting_meV": 0, "valence_spin_splitting_coefficient_α_eV_Å": "under 0.05", "conduction_spin_splitting_meV": 0, "conduction_spin_splitting_coefficient_α_eV_Å": "under 0.05"}, "structure": {"cell": {"a": 3.864, "b": 6.894, "c": 13.885, "beta": 88.3}, "sites": [["C", "2a", 0.0633, 0, 0.1723], ["C", "2a", 0.1218, 0.8311, 0.4553], ["C", "2a", 0.1413, 0.9883, 0.2697], ["C", "2a", 0.1588, 0.1644, 0.1209], ["C", "2a", 0.3171, 0.1364, 0.3157], ["C", "2a", 0.3345, 0.3113, 0.1675], ["C", "2a", 0.4169, 0.2992, 0.2639], ["H", "2a", 0.0751, 0.3851, 0.8633], ["H", "2a", 0.1006, 0.1781, 0.0456], ["H", "2a", 0.3785, 0.1279, 0.3911], ["H", "2a", 0.4437, 0.914, 0.7013], ["O", "2a", 0.3305, 0.5022, 0.0315], ["O", "2a", 0.3719, 0.1013, 0.8483], ["N", "2a", 0.2059, 0.8813, 0.5308], ["N", "2a", 0.4372, 0.4825, 0.1132], ["Se", "2a", 0.0131, 0.2572, 0.6643]], "relaxed_in": "r²SCAN+rVV10", "starting_structure": "a measured one from the Crystallography Open Database"}, "ground_state": {"method": "r²SCAN+rVV10", "program": "dft", "energy_above_hull_meV_per_atom": 513, "magnetic_order": "none"}, "notes_on_the_results": {"notes": ["Without the coupling, neither edge is a threefold level that lies clear of the other bands, so no split-off energy is given.", "Spins at the valence edge: the band's two branches lie within 1 meV of each other. Near Γ they have no splitting that is linear in k, or one with a coefficient under 0.05 eV Å. The fit gives about 0.015, which is too small to be resolved here.", "Spins at the conduction edge: the band's two branches lie within 1 meV of each other. Near Γ they have no splitting that is linear in k, or one with a coefficient under 0.05 eV Å.", "The remaining notes are on the crystal's structure and ground state.", "Its volume ends 8% smaller than in the measured structure from which it began. The calculation leaves out thermal and zero-point expansion."]}, "run_times": {"this_property": ["r²SCAN single point (32 atoms, 24 k-points): 16 s on 4 vCPUs (AMD EPYC).", "r²SCAN single point (32 atoms, 112 k-points): 14 s on 16 vCPUs (AMD EPYC).", "r²SCAN single point with band energies, 2 runs (32 atoms, 24 k-points): 9 s (bands at 13 k-points) and 20 s (bands at 84 k-points) on 16 vCPUs (AMD EPYC).", "r²SCAN+SOC single point with band energies (32 atoms, 24 k-points, with a search for the band edges over many further k-points): 89 s on 16 vCPUs (AMD EPYC).", "Together these used 36 vCPU-minutes."]}}